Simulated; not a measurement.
{"fragment": "SiFN(CH3)2", "formula": "SiC2H6NF", "face": "NiSi(010)", "about": "Part of a network of reactions for the thermal atomic layer deposition of NiSi on itself. The slab was cut from the crystal at rev-vdW-DF2's lattice (a = 5.156, b = 3.364, c = 5.600 Å), and is 6.7 Å thick, with its lowest 40% of atoms held and Ni and Si outermost. In rev-vdW-DF2 its surface energy is 16% above that of the lowest face that was tried, (111), at chemical potentials midway between those of the film's equilibria with its two neighbouring solids. In rev-vdW-DF2's tests of this slab with Cl, CO and an adatom, a finer k-mesh than the energies' moved an energy of adsorption by up to 0.01 eV (0.9%), a wider cell (where the site was the same) by 0.05 eV (3.9%), and more held layers by 0.03 eV (2.3%), where the percentages are of those energies' mean size. Large adsorbates in the wide cell also shift the top atoms sideways, by up to 0.5 Å, which those tests don't cover. ", "method": "Plane-wave PAW DFT. rev-vdW-DF2 made the structures and vibrations, from starts that learned potentials proposed, and r²SCAN+rVV10, optB88-vdW and RPBE are single points on those structures. optB88-vdW is close kin to rev-vdW-DF2, so their agreement shows little, and RPBE has no dispersion, so it binds large fragments too weakly. A star marks what is adsorbed. Each fragment is alone in its cell on a clean face, where a film that grows is crowded and rough. Energies are electronic, with no zero-point energy unless they say so. The slab is Ni40Si40, with its lowest 32 atoms held, in a cell of 1.16 nm² by 22.5 Å, with a dipole correction. Its k-mesh is 2×2 shifted for structures and 3×3 shifted for energies, which are extrapolated from a Gaussian smearing of 0.2 eV. Each energy had a search for lower electronic states. rev-vdW-DF2's also tested for a magnet, and the other methods have spin only where it found one. Free molecules and solids were relaxed in rev-vdW-DF2 too, in cells and meshes of their own, and each method has one cutoff for them and the slab. Atoms count as bonded within 1.22 times the sum of their covalent radii plus 0.1 Å, and hollows of different stacking aren't told apart. Wavenumbers are with the slab held still, so by the reduced mass the stretch of a bond to one of its atoms is too low, by up to about half where that atom is much the lighter.", "search": "The learned potential PET-MAD relaxed 112 starts, which were made by docking it at random sites. It then tried 96 changes to the lowest. Another learned potential relaxed 144 more starts. DFT relaxed 4 of the proposed structures.", "known_errors": ["Against 9 binding energies of H, O and small molecules on Ru, Rh and Ir, derived from measurements, the mean absolute error was 0.33 eV (29% of the mean size) in rev-vdW-DF2, 0.49 (43%) in r²SCAN+rVV10, 0.33 (29%) in optB88-vdW and 0.29 (25%) in RPBE. In rev-vdW-DF2, all of them were too strong. RPBE's error is mostly that of NH₃ and two alkanes, which it binds too weakly or not at all. In rev-vdW-DF2, 7 differences between them of over 0.2 eV (0.61 on average) were 25% off, and 100% had the right sign. So rev-vdW-DF2 missed our pass mark (0.2 eV and 25%, with differences under 50% off and 85% right in sign). Trends between faces are barely tested. No measured case had a halogen, a precursor or a large ligand, or was on Mo or a compound.", "A random 75 early fragments were searched again, about three times as hard and from another seed. In rev-vdW-DF2 that found a state over 0.1 eV lower (3% of a mean formation energy) in 6 of them, by at most 0.8 eV. The larger ones among them had had about 50 to 65 starts on PET-MAD, where later ones have 112."], "first_starts_that_became_something_else_on_PET-MAD": {"SiN(CH3)2* + F*": 9}, "formation_energy_eV": {"reaction": "2 CH4(g) + NH3(g) + SiH4(g) + HF(g) → SiFN(CH3)2* + 5 H2(g)", "rev-vdW-DF2": -1.58, "r²SCAN+rVV10": -1.67, "optB88-vdW": -1.59, "RPBE": 0.12, "range": "1.79 eV, 144% of their mean size (0.09 eV without RPBE)", "signs": "differ, but only by RPBE's"}, "in_rev-vdW-DF2": {"bonded": "N to 1 Si; Si to 1 Ni and 2 Si", "bonds_to_the_slab_Å": {"N5–Si(s)": [1.94], "Si10–Ni(s)": [2.25], "Si10–Si(s)": [2.37, 2.63]}, "own_bonds_Å": {"C1–N5": 1.5, "N5–C6": 1.48, "N5–Si10": 1.94, "Si10–F11": 1.63}, "bader_charge_e": -0.23, "bader_charges_e": {"C1": 0.27, "N5": -1.49, "C6": 0.28, "Si10": 1.41, "F11": -0.87}, "work_function_eV": {"clean": 5.01, "with_it": 4.49}, "d_band_centre_of_the_bonded_atoms_when_clean_eV": -1.77, "largest_move_of_a_slab_atom_Å": 0.17, "poses_and_their_eV_above_it_on_the_structures_mesh": [["N to 1 Si; Si to 1 Ni and 2 Si", 0.0], ["N to 1 Si; Si to 1 Ni and 1 Si", 0.05], ["N to 1 Si; Si to 2 Ni and 1 Si", 0.09], ["N to 1 Ni; Si to 2 Si", 0.35]], "structure_Å": "C1 0.00 0.00 2.84; H2 -0.18 0.44 3.83; H3 -0.07 -1.10 2.90; H4 1.00 0.28 2.49; N5 -1.03 0.51 1.88; C6 -2.37 0.19 2.42; H7 -3.15 0.48 1.71; H8 -2.52 0.75 3.36; H9 -2.45 -0.89 2.63; Si10 -0.68 2.37 1.45; F11 -0.54 2.94 2.96; Si(s) -0.46 0.15 0.06; Si(s) -2.56 2.90 0.11; Ni(s) 0.95 1.95 -0.05"}, "run_times": ["a search for a fragment's poses with the learned potential PET-MAD (91 atoms): 703 s on 16 vCPUs (Intel Xeon).", "relaxations with a learned potential, and not DFT (91 atoms): 26 s on one shared H100.", "rev-vdW-DF2 relaxation of a slab, 5 runs (80 to 91 atoms): 40 to 137 s each on 16 vCPUs (AMD EPYC, Intel Xeon).", "rev-vdW-DF2 single point on a slab, with a search for lower electronic states, 4 runs (80 to 91 atoms): 25 to 438 s each on 16 vCPUs (AMD EPYC, Intel Xeon).", "r²SCAN+rVV10 single point on a slab, with a search for lower electronic states, 2 runs (80 to 91 atoms): 209 to 243 s each on 16 vCPUs (Intel Xeon).", "optB88-vdW single point on a slab, with a search for lower electronic states, 2 runs (80 to 91 atoms): 48 to 70 s each on 16 vCPUs (AMD EPYC, Intel Xeon).", "RPBE single point on a slab, with a search for lower electronic states, 2 runs (80 to 91 atoms): 28 to 58 s each on 16 vCPUs (AMD EPYC).", "rev-vdW-DF2 force constants of an adsorbate by finite differences in the DFT code, 2 runs (91 atoms): 978 to 2,175 s each on 16 vCPUs (Intel Xeon)."]}